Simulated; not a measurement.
{"material": "amorphous Si₀.₆Hf₀.₄O₁.₇₁N₀.₁₉ on 4H-SiC", "family": "amorphous insulators on GaN and silicon carbide", "design": {"channel": "4H-SiC", "host": "Si", "guest": "Hf", "share": 0.4, "nitrogen": 0.1}, "what": "one periodic stack of amorphous Si₀.₆Hf₀.₄O₁.₇₁N₀.₁₉ and 4H-SiC(0001), with two interfaces", "formula": "Hf14C120H24N8O70Si141", "method": "Quenched from the melt with the learned potential PET-MAD, and partly relaxed in r²SCAN with the channel's inner planes held. The barriers use this stack's line-up, HSE06 edges for the channel, and dielectric-dependent PBE0 edges for the vibrating glass. The channel is two mirrored halves, whose backs are capped with hydrogen and face each other across a gap.", "check_against_measurements": {"summary": "Barriers for holes were compared with 18 photoemission values from three groups, mostly of simple oxides on GaN. A change of insulator within one group's values was 0.63 eV off, against 1.03 eV for predicting no change, but among the metal oxides alone it was hardly better than predicting no change. Barriers for electrons failed the same check (1.6 eV off, no better than no change), and oxynitrides, the interface's own dipole and the other properties are unchecked.", "properties": {"barrier for holes": {"bar": "missed, with an error in a change of 0.63 eV, where 0.5 was allowed and predicting no change gives 1.03", "least_change_taken_as_resolved": "0.65 eV"}}, "failed": {"barrier for electrons": "an error in a change of 1.63 eV, against a bar of 0.50 and 1.60 for predicting no change"}}, "known_limit": "Against 12 measured cases on GaN and SiC, ten of this method's conduction edges were within about 0.8 eV, as often high as low. MgO's was about 3 eV too low, and that of an oxide of Al and Ti 1.5 eV too high. So a change in the barrier for electrons between insulators was no better than predicting none.", "caveats": ["By our own rule, a cell is partly crystallised if its cations' strongest Bragg peak is over half a perfect crystal's. Glassy ones have 0.15 to 0.4 of it, and some lie between.", "The hybrid's gaps of these glasses can miss those of real films by about 2 eV either way. Silica's is 9.9 eV against a measured 8.9 (Afanas'ev and Stesmans, 2000), and MgO's barriers on GaN are 2.3 eV for holes and 0.1 for electrons, against a measured 1.2 and 2.8 (Supardan and colleagues, 2019)."], "against_photoemission": "This very pair wasn't compared. In the check's SiO₂ on 4H-SiC, the insulator's conduction edge over the channel's valence edge is 0.13 eV above one group's measured value, and the barrier for holes is 0.88 eV above one group's measured value. Nitrogen moves the valence edge, and this design may miss by another amount.", "quench_ps": 13.8, "partly_crystallised": false, "strongest_bragg_peak_of_the_cations": 0.233, "barriers_ev": {"electrons": 1.258, "holes": 2.769}, "r2scan_gap_at_one_k_point_ev": 2.685, "largest_force_left_ev_angstrom": 0.086, "structure_from_learned_potential": {"lattice_angstrom": [[9.228, 5.328, 0.0], [-9.228, 5.328, 0.0], [0.0, 0.0, 44.686]], "sites_fractional": [["Si", 0.9954, 0.4939, 0.6157], ["Si", 0.1638, 0.836, 0.6134], ["Si", 0.9962, 0.9979, 0.6126], ["Si", 0.1608, 0.333, 0.6123], ["Si", 0.3331, 0.6641, 0.6127], ["Si", 0.3366, 0.1687, 0.6133], ["Si", 0.4964, 0.4966, 0.6155], ["Si", 0.668, 0.8321, 0.6107], ["Si", 0.4947, 0.9939, 0.6131], ["Si", 0.6658, 0.3345, 0.6147], ["Si", 0.8311, 0.6684, 0.6135], ["Si", 0.8316, 0.1633, 0.6116], ["C", 0.1643, 0.6651, 0.6015], ["C", 0.333, 0.0, 0.599], ["C", 0.1661, 0.1662, 0.6006], ["C", 0.3314, 0.4982, 0.5996], ["C", 0.4986, 0.8313, 0.5991], ["C", 0.5002, 0.3342, 0.5995], ["C", 0.6623, 0.6618, 0.5989], ["C", 0.8327, 0.9994, 0.5973], ["C", 0.6622, 0.1639, 0.6007], ["C", 0.8331, 0.5007, 0.6008], ["C", 0.998, 0.8327, 0.5986], ["C", 0.9963, 0.3322, 0.5982], ["Si", 0.1656, 0.6659, 0.5577], ["Si", 0.3336, 0.0003, 0.5568], ["Si", 0.1665, 0.1664, 0.5573], ["Si", 0.3334, 0.4999, 0.5571], ["Si", 0.4996, 0.8331, 0.5566], ["Si", 0.5004, 0.334, 0.5573], ["Si", 0.6657, 0.665, 0.5569], ["Si", 0.8337, 1.0, 0.556], ["Si", 0.6653, 0.1662, 0.5573], ["Si", 0.8334, 0.5003, 0.5577], ["Si", 0.9994, 0.833, 0.5568], ["Si", 0.9994, 0.3336, 0.5566], ["C", 0.1667, 0.5, 0.543], ["C", 0.3333, 0.8333, 0.543], ["C", 0.1667, 1.0, 0.543], ["C", 0.3333, 0.3333, 0.543], ["C", 0.5, 0.6667, 0.543], ["C", 0.5, 0.1667, 0.543], ["C", 0.6667, 0.5, 0.543], ["C", 0.8333, 0.8333, 0.543], ["C", 0.6667, 1.0, 0.543], ["C", 0.8333, 0.3333, 0.543], ["C", 0.0, 0.6667, 0.543], ["C", 0.0, 0.1667, 0.543], ["Si", 0.1667, 0.5, 0.5006], ["Si", 0.3333, 0.8333, 0.5006], ["Si", 0.1667, 1.0, 0.5006], ["Si", 0.3333, 0.3333, 0.5006], ["Si", 0.5, 0.6667, 0.5006], ["Si", 0.5, 0.1667, 0.5006], ["Si", 0.6667, 0.5, 0.5006], ["Si", 0.8333, 0.8333, 0.5006], ["Si", 0.6667, 1.0, 0.5006], ["Si", 0.8333, 0.3333, 0.5006], ["Si", 0.0, 0.6667, 0.5006], ["Si", 0.0, 0.1667, 0.5006], ["C", 0.1667, 0.6667, 0.4865], ["C", 0.3333, 0.0, 0.4865], ["C", 0.1667, 0.1667, 0.4865], ["C", 0.3333, 0.5, 0.4865], ["C", 0.5, 0.8333, 0.4865], ["C", 0.5, 0.3333, 0.4865], ["C", 0.6667, 0.6667, 0.4865], ["C", 0.8333, 0.0, 0.4865], ["C", 0.6667, 0.1667, 0.4865], ["C", 0.8333, 0.5, 0.4865], ["C", 0.0, 0.8333, 0.4865], ["C", 0.0, 0.3333, 0.4865], ["Si", 0.1667, 0.6667, 0.4442], ["Si", 0.3333, 0.0, 0.4442], ["Si", 0.1667, 0.1667, 0.4442], ["Si", 0.3333, 0.5, 0.4442], ["Si", 0.5, 0.8333, 0.4442], ["Si", 0.5, 0.3333, 0.4442], ["Si", 0.6667, 0.6667, 0.4442], ["Si", 0.8333, 0.0, 0.4442], ["Si", 0.6667, 0.1667, 0.4442], ["Si", 0.8333, 0.5, 0.4442], ["Si", 0.0, 0.8333, 0.4442], ["Si", 0.0, 0.3333, 0.4442], ["C", 1.0, 0.5, 0.4303], ["C", 0.1667, 0.8333, 0.4303], ["C", 0.0, 0.0, 0.4303], ["C", 0.1667, 0.3333, 0.4303], ["C", 0.3333, 0.6667, 0.4303], ["C", 0.3333, 0.1667, 0.4303], ["C", 0.5, 0.5, 0.4303], ["C", 0.6667, 0.8333, 0.4303], ["C", 0.5, 1.0, 0.4303], ["C", 0.6667, 0.3333, 0.4303], ["C", 0.8333, 0.6667, 0.4303], ["C", 0.8333, 0.1667, 0.4303], ["Si", 1.0, 0.5, 0.3879], ["Si", 0.1667, 0.8333, 0.3879], ["Si", 0.0, 0.0, 0.3879], ["Si", 0.1667, 0.3333, 0.3879], ["Si", 0.3333, 0.6667, 0.3879], ["Si", 0.3333, 0.1667, 0.3879], ["Si", 0.5, 0.5, 0.3879], ["Si", 0.6667, 0.8333, 0.3879], ["Si", 0.5, 1.0, 0.3879], ["Si", 0.6667, 0.3333, 0.3879], ["Si", 0.8333, 0.6667, 0.3879], ["Si", 0.8333, 0.1667, 0.3879], ["C", 0.1667, 0.6667, 0.3738], ["C", 0.3333, 0.0, 0.3738], ["C", 0.1667, 0.1667, 0.3738], ["C", 0.3333, 0.5, 0.3738], ["C", 0.5, 0.8333, 0.3738], ["C", 0.5, 0.3333, 0.3738], ["C", 0.6667, 0.6667, 0.3738], ["C", 0.8333, 0.0, 0.3738], ["C", 0.6667, 0.1667, 0.3738], ["C", 0.8333, 0.5, 0.3738], ["C", 0.0, 0.8333, 0.3738], ["C", 0.0, 0.3333, 0.3738], ["H", 0.1667, 0.6667, 0.3498], ["H", 0.3333, 0.0, 0.3498], ["H", 0.1667, 0.1667, 0.3498], ["H", 0.3333, 0.5, 0.3498], ["H", 0.5, 0.8333, 0.3498], ["H", 0.5, 0.3333, 0.3498], ["H", 0.6667, 0.6667, 0.3498], ["H", 0.8333, 0.0, 0.3498], ["H", 0.6667, 0.1667, 0.3498], ["H", 0.8333, 0.5, 0.3498], ["H", 0.0, 0.8333, 0.3498], ["H", 0.0, 0.3333, 0.3498], ["Si", 0.9995, 0.5042, 0.0004], ["Si", 0.1656, 0.8371, 0.0], ["Si", 0.0008, 0.004, 0.0028], ["Si", 0.1653, 0.341, 0.9996], ["Si", 0.3366, 0.6773, 0.9988], ["Si", 0.3296, 0.1701, 0.9991], ["Si", 0.4996, 0.5081, 0.9993], ["Si", 0.6684, 0.841, 0.0004], ["Si", 0.4998, 0.0059, 0.0011], ["Si", 0.6649, 0.3351, 0.9951], ["Si", 0.8324, 0.6699, 0.9997], ["Si", 0.8348, 0.17, 0.0004], ["C", 0.1673, 0.6705, 0.0138], ["C", 0.3322, 0.0052, 0.0138], ["C", 0.1677, 0.1742, 0.0142], ["C", 0.3323, 0.5067, 0.0136], ["C", 0.5005, 0.8387, 0.0149], ["C", 0.5004, 0.3372, 0.0116], ["C", 0.6673, 0.672, 0.0139], ["C", 0.834, 0.0047, 0.0154], ["C", 0.6679, 0.173, 0.0129], ["C", 0.8298, 0.5004, 0.0126], ["C", 0.9994, 0.8351, 0.0147], ["C", 0.999, 0.3373, 0.0145], ["Si", 0.1671, 0.6672, 0.0561], ["Si", 0.333, 0.0009, 0.0562], ["Si", 0.1675, 0.1687, 0.0564], ["Si", 0.3331, 0.5014, 0.0559], ["Si", 0.4998, 0.8337, 0.0565], ["Si", 0.5007, 0.3339, 0.0551], ["Si", 0.6668, 0.6676, 0.0561], ["Si", 0.833, 0.0007, 0.0569], ["Si", 0.6671, 0.1685, 0.0557], ["Si", 0.8318, 0.4992, 0.0555], ["Si", 0.9996, 0.8329, 0.0566], ["Si", 0.0, 0.334, 0.0564], ["C", 0.1667, 0.5, 0.0703], ["C", 0.3333, 0.8333, 0.0703], ["C", 0.1667, 1.0, 0.0703], ["C", 0.3333, 0.3333, 0.0703], ["C", 0.5, 0.6667, 0.0703], ["C", 0.5, 0.1667, 0.0703], ["C", 0.6667, 0.5, 0.0703], ["C", 0.8333, 0.8333, 0.0703], ["C", 0.6667, 1.0, 0.0703], ["C", 0.8333, 0.3333, 0.0703], ["C", 0.0, 0.6667, 0.0703], ["C", 0.0, 0.1667, 0.0703], ["Si", 0.1667, 0.5, 0.1127], ["Si", 0.3333, 0.8333, 0.1127], ["Si", 0.1667, 1.0, 0.1127], ["Si", 0.3333, 0.3333, 0.1127], ["Si", 0.5, 0.6667, 0.1127], ["Si", 0.5, 0.1667, 0.1127], ["Si", 0.6667, 0.5, 0.1127], ["Si", 0.8333, 0.8333, 0.1127], ["Si", 0.6667, 1.0, 0.1127], ["Si", 0.8333, 0.3333, 0.1127], ["Si", 0.0, 0.6667, 0.1127], ["Si", 0.0, 0.1667, 0.1127], ["C", 0.1667, 0.6667, 0.1268], ["C", 0.3333, 0.0, 0.1268], ["C", 0.1667, 0.1667, 0.1268], ["C", 0.3333, 0.5, 0.1268], ["C", 0.5, 0.8333, 0.1268], ["C", 0.5, 0.3333, 0.1268], ["C", 0.6667, 0.6667, 0.1268], ["C", 0.8333, 0.0, 0.1268], ["C", 0.6667, 0.1667, 0.1268], ["C", 0.8333, 0.5, 0.1268], ["C", 0.0, 0.8333, 0.1268], ["C", 0.0, 0.3333, 0.1268], ["Si", 0.1667, 0.6667, 0.169], ["Si", 0.3333, 0.0, 0.169], ["Si", 0.1667, 0.1667, 0.169], ["Si", 0.3333, 0.5, 0.169], ["Si", 0.5, 0.8333, 0.169], ["Si", 0.5, 0.3333, 0.169], ["Si", 0.6667, 0.6667, 0.169], ["Si", 0.8333, 0.0, 0.169], ["Si", 0.6667, 0.1667, 0.169], ["Si", 0.8333, 0.5, 0.169], ["Si", 0.0, 0.8333, 0.169], ["Si", 0.0, 0.3333, 0.169], ["C", 1.0, 0.5, 0.183], ["C", 0.1667, 0.8333, 0.183], ["C", 0.0, 0.0, 0.183], ["C", 0.1667, 0.3333, 0.183], ["C", 0.3333, 0.6667, 0.183], ["C", 0.3333, 0.1667, 0.183], ["C", 0.5, 0.5, 0.183], ["C", 0.6667, 0.8333, 0.183], ["C", 0.5, 1.0, 0.183], ["C", 0.6667, 0.3333, 0.183], ["C", 0.8333, 0.6667, 0.183], ["C", 0.8333, 0.1667, 0.183], ["Si", 1.0, 0.5, 0.2254], ["Si", 0.1667, 0.8333, 0.2254], ["Si", 0.0, 0.0, 0.2254], ["Si", 0.1667, 0.3333, 0.2254], ["Si", 0.3333, 0.6667, 0.2254], ["Si", 0.3333, 0.1667, 0.2254], ["Si", 0.5, 0.5, 0.2254], ["Si", 0.6667, 0.8333, 0.2254], ["Si", 0.5, 1.0, 0.2254], ["Si", 0.6667, 0.3333, 0.2254], ["Si", 0.8333, 0.6667, 0.2254], ["Si", 0.8333, 0.1667, 0.2254], ["C", 0.1667, 0.6667, 0.2395], ["C", 0.3333, 0.0, 0.2395], ["C", 0.1667, 0.1667, 0.2395], ["C", 0.3333, 0.5, 0.2395], ["C", 0.5, 0.8333, 0.2395], ["C", 0.5, 0.3333, 0.2395], ["C", 0.6667, 0.6667, 0.2395], ["C", 0.8333, 0.0, 0.2395], ["C", 0.6667, 0.1667, 0.2395], ["C", 0.8333, 0.5, 0.2395], ["C", 0.0, 0.8333, 0.2395], ["C", 0.0, 0.3333, 0.2395], ["H", 0.1667, 0.6667, 0.2634], ["H", 0.3333, 0.0, 0.2634], ["H", 0.1667, 0.1667, 0.2634], ["H", 0.3333, 0.5, 0.2634], ["H", 0.5, 0.8333, 0.2634], ["H", 0.5, 0.3333, 0.2634], ["H", 0.6667, 0.6667, 0.2634], ["H", 0.8333, 0.0, 0.2634], ["H", 0.6667, 0.1667, 0.2634], ["H", 0.8333, 0.5, 0.2634], ["H", 0.0, 0.8333, 0.2634], ["H", 0.0, 0.3333, 0.2634], ["O", 0.0031, 0.5037, 0.9635], ["Si", 0.4329, 0.3416, 0.7766], ["Si", 0.9146, 0.3257, 0.8648], ["O", 0.1603, 0.3565, 0.9626], ["Si", 0.9343, 0.8461, 0.7652], ["O", 0.5061, 0.173, 0.7034], ["Hf", 0.6402, 0.334, 0.9113], ["N", 0.8068, 0.8454, 0.6999], ["O", 0.4641, 0.2271, 0.7576], ["O", 0.7844, 0.1796, 0.7901], ["O", 0.7042, 0.544, 0.8205], ["O", 0.1995, 0.4658, 0.8051], ["O", 0.6912, 0.5307, 0.9135], ["Hf", 0.305, 0.0081, 0.6784], ["Si", 0.5178, 0.8673, 0.9504], ["O", 0.0171, 0.1847, 0.8084], ["O", 0.6659, 0.3423, 0.6511], ["O", 0.958, 0.1625, 0.9117], ["Hf", 0.351, 0.5216, 0.934], ["O", 0.438, 0.3124, 0.8119], ["O", 0.8128, 0.1754, 0.8463], ["Si", 0.7764, 0.7074, 0.7229], ["N", 0.7486, 0.795, 0.756], ["Hf", 0.8622, 0.9792, 0.9372], ["O", 0.0177, 0.3198, 0.7599], ["N", 0.4795, 0.4804, 0.654], ["O", 0.559, 0.0178, 0.7429], ["O", 0.8288, 0.6957, 0.6499], ["O", 0.4876, 0.5621, 0.8354], ["Si", 0.3031, 0.8591, 0.8631], ["O", 0.6754, 0.5449, 0.71], ["O", 0.4075, 0.1595, 0.9077], ["Si", 0.0846, 0.1716, 0.883], ["O", 0.2429, 0.2118, 0.8651], ["N", 0.7741, 0.9184, 0.8183], ["O", 0.1814, 0.7121, 0.7498], ["O", 0.1711, 0.862, 0.6492], ["O", 0.6984, 0.8554, 0.8756], ["O", 0.103, 0.2776, 0.7019], ["Hf", 0.3043, 0.4435, 0.6804], ["O", 0.255, 0.8213, 0.8972], ["N", 0.9305, 0.7213, 0.7391], ["Hf", 0.6975, 0.9485, 0.7241], ["O", 0.178, 0.0195, 0.7066], ["O", 0.4655, 0.738, 0.7959], ["O", 0.6842, 0.8379, 0.647], ["O", 0.2015, 0.7353, 0.8381], ["O", 0.8518, 0.176, 0.9635], ["O", 0.3637, 0.3291, 0.7066], ["Si", 0.8367, 0.6676, 0.9273], ["O", 0.5523, 0.9138, 0.9148], ["Si", 0.5434, 0.4366, 0.8366], ["Si", 0.8251, 0.8397, 0.6632], ["Si", 0.4265, 0.8126, 0.6722], ["O", 0.1292, 0.0853, 0.9122], ["Si", 0.2063, 0.6584, 0.7171], ["O", 0.4671, 0.9582, 0.6516], ["O", 0.8288, 0.6663, 0.9636], ["O", 0.3518, 0.1696, 0.6503], ["O", 0.2917, 0.8028, 0.6942], ["O", 0.3523, 0.6684, 0.6508], ["O", 0.1624, 0.8314, 0.964], ["O", 0.4915, 0.5213, 0.9636], ["Hf", 0.5573, 0.3816, 0.6827], ["O", 0.5272, 0.5119, 0.7711], ["O", 0.9667, 0.6457, 0.9156], ["O", 0.0671, 0.3208, 0.8703], ["Si", 0.8614, 0.3164, 0.767], ["Hf", 0.3363, 0.6354, 0.8277], ["Si", 0.0009, 0.6148, 0.7463], ["Hf", 0.9847, 0.3406, 0.9346], ["Si", 0.2846, 0.1802, 0.9282], ["O", 0.5008, 0.9995, 0.9644], ["O", 0.8169, 0.1399, 0.7084], ["Hf", 0.9209, 0.6417, 0.8301], ["O", 0.0255, 0.5411, 0.7144], ["N", 0.6679, 0.8651, 0.9624], ["Hf", 0.1566, 0.6987, 0.9324], ["O", 0.0009, 0.0043, 0.9669], ["O", 0.8371, 0.1595, 0.6479], ["O", 0.3142, 0.1596, 0.9624], ["O", 0.9701, 0.0358, 0.8632], ["O", 0.9857, 0.4682, 0.6519], ["N", 0.5419, 0.3344, 0.8659], ["O", 0.8508, 0.8162, 0.9162], ["Si", 0.3762, 0.181, 0.8702], ["O", 0.8305, 0.3241, 0.8985], ["O", 0.4534, 0.6446, 0.8987], ["Si", 0.8315, 0.8893, 0.8528], ["Si", 0.5625, 0.1693, 0.738], ["O", 0.6595, 0.3251, 0.9575], ["Hf", 0.6293, 0.7031, 0.7958], ["Si", 0.1225, 0.3166, 0.787], ["O", 0.1481, 0.3412, 0.6491], ["Si", 0.8417, 0.1046, 0.816], ["O", 0.2521, 0.2925, 0.7693], ["O", 0.9278, 0.4948, 0.774], ["O", 0.3321, 0.3426, 0.9186], ["O", 0.9714, 0.9806, 0.6491], ["O", 0.9287, 0.4672, 0.8475], ["O", 0.5451, 0.8335, 0.6955], ["Hf", 0.1665, 0.1699, 0.7278], ["O", 0.1596, 0.5138, 0.9174], ["O", 0.0334, 0.0154, 0.7574], ["N", 0.3564, 0.7069, 0.9593], ["O", 0.735, 0.2957, 0.7434], ["Hf", 0.9474, 0.295, 0.6788], ["O", 0.4448, 0.826, 0.8596], ["O", 0.9606, 0.7813, 0.7961], ["Si", 0.5404, 0.8081, 0.8874], ["O", 0.2932, 0.5763, 0.7107], ["O", 0.8789, 0.7647, 0.8548], ["O", 0.3456, 0.0252, 0.8555]]}, "structure_after_r2scan": {"lattice_angstrom": [[9.228, 5.328, 0.0], [-9.228, 5.328, 0.0], [0.0, 0.0, 44.686]], "sites_fractional": [["Si", 0.997, 0.4922, 0.6159], ["Si", 0.1658, 0.8347, 0.6138], ["Si", 0.9977, 0.9962, 0.6127], ["Si", 0.1631, 0.3321, 0.6124], ["Si", 0.3357, 0.6634, 0.6128], ["Si", 0.3387, 0.1669, 0.6135], ["Si", 0.4993, 0.495, 0.6155], ["Si", 0.6704, 0.8308, 0.6108], ["Si", 0.4978, 0.9929, 0.6129], ["Si", 0.6679, 0.3328, 0.6142], ["Si", 0.8331, 0.6666, 0.613], ["Si", 0.8335, 0.1619, 0.6118], ["C", 0.1664, 0.6641, 0.6018], ["C", 0.3348, 0.9986, 0.5992], ["C", 0.1679, 0.1651, 0.6008], ["C", 0.3334, 0.4973, 0.5997], ["C", 0.501, 0.8301, 0.599], ["C", 0.5019, 0.3323, 0.5994], ["C", 0.6643, 0.661, 0.5988], ["C", 0.8344, 0.9983, 0.5974], ["C", 0.6645, 0.1627, 0.6004], ["C", 0.835, 0.4994, 0.6005], ["C", 0.0004, 0.8316, 0.5986], ["C", 0.9982, 0.3307, 0.5983], ["Si", 0.1659, 0.6656, 0.5579], ["Si", 0.3338, 0.0001, 0.557], ["Si", 0.1668, 0.1662, 0.5574], ["Si", 0.3337, 0.4996, 0.5572], ["Si", 0.5001, 0.8328, 0.5566], ["Si", 0.5006, 0.3336, 0.5573], ["Si", 0.6657, 0.6647, 0.5569], ["Si", 0.8339, 0.9998, 0.5561], ["Si", 0.6656, 0.1659, 0.5573], ["Si", 0.8338, 0.5001, 0.5576], ["Si", 0.9999, 0.8329, 0.5568], ["Si", 0.9996, 0.3332, 0.5567], ["C", 0.1667, 0.5, 0.543], ["C", 0.3333, 0.8333, 0.543], ["C", 0.1667, 1.0, 0.543], ["C", 0.3333, 0.3333, 0.543], ["C", 0.5, 0.6667, 0.543], ["C", 0.5, 0.1667, 0.543], ["C", 0.6667, 0.5, 0.543], ["C", 0.8333, 0.8333, 0.543], ["C", 0.6667, 1.0, 0.543], ["C", 0.8333, 0.3333, 0.543], ["C", 0.0, 0.6667, 0.543], ["C", 0.0, 0.1667, 0.543], ["Si", 0.1667, 0.5, 0.5006], ["Si", 0.3333, 0.8333, 0.5006], ["Si", 0.1667, 1.0, 0.5006], ["Si", 0.3333, 0.3333, 0.5006], ["Si", 0.5, 0.6667, 0.5006], ["Si", 0.5, 0.1667, 0.5006], ["Si", 0.6667, 0.5, 0.5006], ["Si", 0.8333, 0.8333, 0.5006], ["Si", 0.6667, 1.0, 0.5006], ["Si", 0.8333, 0.3333, 0.5006], ["Si", 0.0, 0.6667, 0.5006], ["Si", 0.0, 0.1667, 0.5006], ["C", 0.1667, 0.6667, 0.4865], ["C", 0.3333, 0.0, 0.4865], ["C", 0.1667, 0.1667, 0.4865], ["C", 0.3333, 0.5, 0.4865], ["C", 0.5, 0.8333, 0.4865], ["C", 0.5, 0.3333, 0.4865], ["C", 0.6667, 0.6667, 0.4865], ["C", 0.8333, 0.0, 0.4865], ["C", 0.6667, 0.1667, 0.4865], ["C", 0.8333, 0.5, 0.4865], ["C", 0.0, 0.8333, 0.4865], ["C", 0.0, 0.3333, 0.4865], ["Si", 0.1667, 0.6667, 0.4442], ["Si", 0.3333, 0.0, 0.4442], ["Si", 0.1667, 0.1667, 0.4442], ["Si", 0.3333, 0.5, 0.4442], ["Si", 0.5, 0.8333, 0.4442], ["Si", 0.5, 0.3333, 0.4442], ["Si", 0.6667, 0.6667, 0.4442], ["Si", 0.8333, 0.0, 0.4442], ["Si", 0.6667, 0.1667, 0.4442], ["Si", 0.8333, 0.5, 0.4442], ["Si", 0.0, 0.8333, 0.4442], ["Si", 0.0, 0.3333, 0.4442], ["C", 1.0, 0.5, 0.4303], ["C", 0.1667, 0.8333, 0.4303], ["C", 0.0, 0.0, 0.4303], ["C", 0.1667, 0.3333, 0.4303], ["C", 0.3333, 0.6667, 0.4303], ["C", 0.3333, 0.1667, 0.4303], ["C", 0.5, 0.5, 0.4303], ["C", 0.6667, 0.8333, 0.4303], ["C", 0.5, 1.0, 0.4303], ["C", 0.6667, 0.3333, 0.4303], ["C", 0.8333, 0.6667, 0.4303], ["C", 0.8333, 0.1667, 0.4303], ["Si", 1.0, 0.5, 0.3879], ["Si", 0.1667, 0.8333, 0.3879], ["Si", 0.0, 0.0, 0.3879], ["Si", 0.1667, 0.3333, 0.3879], ["Si", 0.3333, 0.6667, 0.3879], ["Si", 0.3333, 0.1667, 0.3879], ["Si", 0.5, 0.5, 0.3879], ["Si", 0.6667, 0.8333, 0.3879], ["Si", 0.5, 1.0, 0.3879], ["Si", 0.6667, 0.3333, 0.3879], ["Si", 0.8333, 0.6667, 0.3879], ["Si", 0.8333, 0.1667, 0.3879], ["C", 0.1667, 0.6667, 0.3738], ["C", 0.3333, 0.0, 0.3738], ["C", 0.1667, 0.1667, 0.3738], ["C", 0.3333, 0.5, 0.3738], ["C", 0.5, 0.8333, 0.3738], ["C", 0.5, 0.3333, 0.3738], ["C", 0.6667, 0.6667, 0.3738], ["C", 0.8333, 0.0, 0.3738], ["C", 0.6667, 0.1667, 0.3738], ["C", 0.8333, 0.5, 0.3738], ["C", 0.0, 0.8333, 0.3738], ["C", 0.0, 0.3333, 0.3738], ["H", 0.1667, 0.6667, 0.3498], ["H", 0.3333, 0.0, 0.3498], ["H", 0.1667, 0.1667, 0.3498], ["H", 0.3333, 0.5, 0.3498], ["H", 0.5, 0.8333, 0.3498], ["H", 0.5, 0.3333, 0.3498], ["H", 0.6667, 0.6667, 0.3498], ["H", 0.8333, 0.0, 0.3498], ["H", 0.6667, 0.1667, 0.3498], ["H", 0.8333, 0.5, 0.3498], ["H", 0.0, 0.8333, 0.3498], ["H", 0.0, 0.3333, 0.3498], ["Si", 0.9988, 0.5019, 0.0004], ["Si", 0.165, 0.8347, 0.0004], ["Si", 0.9997, 0.0003, 0.0026], ["Si", 0.1661, 0.3392, 0.0002], ["Si", 0.3359, 0.6737, 0.9991], ["Si", 0.3296, 0.1677, 0.9998], ["Si", 0.4989, 0.5043, 0.999], ["Si", 0.6674, 0.8383, 0.0005], ["Si", 0.499, 0.0032, 0.0011], ["Si", 0.6654, 0.3322, 0.9959], ["Si", 0.8318, 0.6674, 0.9998], ["Si", 0.8345, 0.1669, 0.0005], ["C", 0.1668, 0.668, 0.0138], ["C", 0.332, 0.0029, 0.0139], ["C", 0.1665, 0.1711, 0.0141], ["C", 0.3333, 0.5044, 0.0137], ["C", 0.4997, 0.8366, 0.0149], ["C", 0.5002, 0.335, 0.0117], ["C", 0.6664, 0.6691, 0.0135], ["C", 0.8338, 0.002, 0.0153], ["C", 0.6675, 0.1696, 0.0129], ["C", 0.8301, 0.499, 0.0127], ["C", 0.9987, 0.8326, 0.0147], ["C", 0.9988, 0.3354, 0.0144], ["Si", 0.167, 0.6666, 0.0561], ["Si", 0.333, 0.0004, 0.0563], ["Si", 0.1669, 0.1679, 0.0564], ["Si", 0.3333, 0.5011, 0.056], ["Si", 0.4997, 0.8333, 0.0566], ["Si", 0.5007, 0.3337, 0.0552], ["Si", 0.6665, 0.667, 0.056], ["Si", 0.8329, 0.0002, 0.0568], ["Si", 0.667, 0.1677, 0.0558], ["Si", 0.832, 0.499, 0.0556], ["Si", 0.9995, 0.8325, 0.0566], ["Si", 0.9998, 0.3336, 0.0564], ["C", 0.1667, 0.5, 0.0703], ["C", 0.3333, 0.8333, 0.0703], ["C", 0.1667, 1.0, 0.0703], ["C", 0.3333, 0.3333, 0.0703], ["C", 0.5, 0.6667, 0.0703], ["C", 0.5, 0.1667, 0.0703], ["C", 0.6667, 0.5, 0.0703], ["C", 0.8333, 0.8333, 0.0703], ["C", 0.6667, 1.0, 0.0703], ["C", 0.8333, 0.3333, 0.0703], ["C", 0.0, 0.6667, 0.0703], ["C", 0.0, 0.1667, 0.0703], ["Si", 0.1667, 0.5, 0.1127], ["Si", 0.3333, 0.8333, 0.1127], ["Si", 0.1667, 1.0, 0.1127], ["Si", 0.3333, 0.3333, 0.1127], ["Si", 0.5, 0.6667, 0.1127], ["Si", 0.5, 0.1667, 0.1127], ["Si", 0.6667, 0.5, 0.1127], ["Si", 0.8333, 0.8333, 0.1127], ["Si", 0.6667, 1.0, 0.1127], ["Si", 0.8333, 0.3333, 0.1127], ["Si", 0.0, 0.6667, 0.1127], ["Si", 0.0, 0.1667, 0.1127], ["C", 0.1667, 0.6667, 0.1268], ["C", 0.3333, 0.0, 0.1268], ["C", 0.1667, 0.1667, 0.1268], ["C", 0.3333, 0.5, 0.1268], ["C", 0.5, 0.8333, 0.1268], ["C", 0.5, 0.3333, 0.1268], ["C", 0.6667, 0.6667, 0.1268], ["C", 0.8333, 0.0, 0.1268], ["C", 0.6667, 0.1667, 0.1268], ["C", 0.8333, 0.5, 0.1268], ["C", 0.0, 0.8333, 0.1268], ["C", 0.0, 0.3333, 0.1268], ["Si", 0.1667, 0.6667, 0.169], ["Si", 0.3333, 0.0, 0.169], ["Si", 0.1667, 0.1667, 0.169], ["Si", 0.3333, 0.5, 0.169], ["Si", 0.5, 0.8333, 0.169], ["Si", 0.5, 0.3333, 0.169], ["Si", 0.6667, 0.6667, 0.169], ["Si", 0.8333, 0.0, 0.169], ["Si", 0.6667, 0.1667, 0.169], ["Si", 0.8333, 0.5, 0.169], ["Si", 0.0, 0.8333, 0.169], ["Si", 0.0, 0.3333, 0.169], ["C", 1.0, 0.5, 0.183], ["C", 0.1667, 0.8333, 0.183], ["C", 0.0, 0.0, 0.183], ["C", 0.1667, 0.3333, 0.183], ["C", 0.3333, 0.6667, 0.183], ["C", 0.3333, 0.1667, 0.183], ["C", 0.5, 0.5, 0.183], ["C", 0.6667, 0.8333, 0.183], ["C", 0.5, 1.0, 0.183], ["C", 0.6667, 0.3333, 0.183], ["C", 0.8333, 0.6667, 0.183], ["C", 0.8333, 0.1667, 0.183], ["Si", 1.0, 0.5, 0.2254], ["Si", 0.1667, 0.8333, 0.2254], ["Si", 0.0, 0.0, 0.2254], ["Si", 0.1667, 0.3333, 0.2254], ["Si", 0.3333, 0.6667, 0.2254], ["Si", 0.3333, 0.1667, 0.2254], ["Si", 0.5, 0.5, 0.2254], ["Si", 0.6667, 0.8333, 0.2254], ["Si", 0.5, 1.0, 0.2254], ["Si", 0.6667, 0.3333, 0.2254], ["Si", 0.8333, 0.6667, 0.2254], ["Si", 0.8333, 0.1667, 0.2254], ["C", 0.1667, 0.6667, 0.2395], ["C", 0.3333, 0.0, 0.2395], ["C", 0.1667, 0.1667, 0.2395], ["C", 0.3333, 0.5, 0.2395], ["C", 0.5, 0.8333, 0.2395], ["C", 0.5, 0.3333, 0.2395], ["C", 0.6667, 0.6667, 0.2395], ["C", 0.8333, 0.0, 0.2395], ["C", 0.6667, 0.1667, 0.2395], ["C", 0.8333, 0.5, 0.2395], ["C", 0.0, 0.8333, 0.2395], ["C", 0.0, 0.3333, 0.2395], ["H", 0.1667, 0.6667, 0.2634], ["H", 0.3333, 0.0, 0.2634], ["H", 0.1667, 0.1667, 0.2634], ["H", 0.3333, 0.5, 0.2634], ["H", 0.5, 0.8333, 0.2634], ["H", 0.5, 0.3333, 0.2634], ["H", 0.6667, 0.6667, 0.2634], ["H", 0.8333, 0.0, 0.2634], ["H", 0.6667, 0.1667, 0.2634], ["H", 0.8333, 0.5, 0.2634], ["H", 0.0, 0.8333, 0.2634], ["H", 0.0, 0.3333, 0.2634], ["O", 0.0019, 0.4997, 0.9633], ["Si", 0.4555, 0.3314, 0.7771], ["Si", 0.9283, 0.3209, 0.8652], ["O", 0.1644, 0.3581, 0.9633], ["Si", 0.9441, 0.8422, 0.7647], ["O", 0.5219, 0.1695, 0.7024], ["Hf", 0.6499, 0.3236, 0.9126], ["N", 0.814, 0.8353, 0.6997], ["O", 0.4892, 0.2243, 0.7566], ["O", 0.8087, 0.1798, 0.7882], ["O", 0.7271, 0.5113, 0.8194], ["O", 0.2336, 0.4605, 0.8073], ["O", 0.6877, 0.5166, 0.9142], ["Hf", 0.3125, 0.0056, 0.6784], ["Si", 0.5134, 0.8605, 0.9506], ["O", 0.0387, 0.1855, 0.8092], ["O", 0.6697, 0.3384, 0.6506], ["O", 0.9756, 0.16, 0.9135], ["Hf", 0.3505, 0.5162, 0.9333], ["O", 0.459, 0.2882, 0.8116], ["O", 0.8287, 0.1762, 0.8451], ["Si", 0.7892, 0.7001, 0.7229], ["N", 0.7592, 0.7859, 0.7555], ["Hf", 0.8578, 0.9728, 0.9374], ["O", 0.0487, 0.3216, 0.7602], ["N", 0.4858, 0.4769, 0.654], ["O", 0.5763, 0.015, 0.7425], ["O", 0.8313, 0.6907, 0.6494], ["O", 0.517, 0.5266, 0.8396], ["Si", 0.2885, 0.8504, 0.8648], ["O", 0.6902, 0.5368, 0.7102], ["O", 0.4162, 0.163, 0.91], ["Si", 0.0949, 0.1619, 0.8843], ["O", 0.2541, 0.2035, 0.8657], ["N", 0.7954, 0.9244, 0.817], ["O", 0.1979, 0.7118, 0.7497], ["O", 0.1751, 0.8605, 0.6497], ["O", 0.6855, 0.8586, 0.8723], ["O", 0.1159, 0.2793, 0.7017], ["Hf", 0.3135, 0.4423, 0.6805], ["O", 0.2574, 0.8182, 0.8997], ["N", 0.9474, 0.7197, 0.7388], ["Hf", 0.7107, 0.9408, 0.7248], ["O", 0.1925, 0.0237, 0.7074], ["O", 0.5056, 0.7141, 0.8042], ["O", 0.6879, 0.8341, 0.6471], ["O", 0.1555, 0.7578, 0.8426], ["O", 0.8523, 0.1698, 0.9635], ["O", 0.3745, 0.3284, 0.7066], ["Si", 0.8296, 0.661, 0.9272], ["O", 0.5435, 0.9004, 0.9144], ["Si", 0.5726, 0.4061, 0.8361], ["Si", 0.8284, 0.8341, 0.663], ["Si", 0.4399, 0.8144, 0.6719], ["O", 0.135, 0.0638, 0.9117], ["Si", 0.2251, 0.66, 0.7171], ["O", 0.475, 0.9579, 0.6512], ["O", 0.8279, 0.6632, 0.9634], ["O", 0.3566, 0.1669, 0.6505], ["O", 0.3052, 0.8036, 0.6941], ["O", 0.3603, 0.6685, 0.6509], ["O", 0.1612, 0.8272, 0.9643], ["O", 0.4875, 0.5126, 0.9629], ["Hf", 0.5656, 0.3779, 0.6825], ["O", 0.5524, 0.5025, 0.7733], ["O", 0.964, 0.647, 0.9148], ["O", 0.0782, 0.3113, 0.8709], ["Si", 0.8868, 0.3144, 0.765], ["Hf", 0.3815, 0.5971, 0.8346], ["Si", 0.0177, 0.6128, 0.7454], ["Hf", 0.9908, 0.335, 0.9355], ["Si", 0.2834, 0.171, 0.9289], ["O", 0.4981, 0.9939, 0.9642], ["O", 0.8368, 0.1301, 0.7087], ["Hf", 0.941, 0.6462, 0.8337], ["O", 0.0455, 0.5419, 0.7134], ["N", 0.6648, 0.8613, 0.9624], ["Hf", 0.15, 0.6912, 0.9334], ["O", 0.9958, 0.9943, 0.9664], ["O", 0.8394, 0.1569, 0.6481], ["O", 0.3147, 0.158, 0.9632], ["O", 0.9725, 0.0231, 0.8658], ["O", 0.9874, 0.464, 0.652], ["N", 0.5606, 0.311, 0.8668], ["O", 0.8309, 0.8038, 0.9156], ["Si", 0.3877, 0.1734, 0.8719], ["O", 0.8401, 0.3139, 0.8989], ["O", 0.4463, 0.63, 0.8942], ["Si", 0.8293, 0.8894, 0.8525], ["Si", 0.5847, 0.1676, 0.7365], ["O", 0.6646, 0.3199, 0.9584], ["Hf", 0.6764, 0.6888, 0.7983], ["Si", 0.1489, 0.315, 0.7881], ["O", 0.153, 0.3417, 0.6493], ["Si", 0.8615, 0.1062, 0.815], ["O", 0.2752, 0.2856, 0.7702], ["O", 0.9483, 0.4897, 0.772], ["O", 0.308, 0.3268, 0.9184], ["O", 0.9735, 0.977, 0.6492], ["O", 0.9465, 0.4661, 0.8494], ["O", 0.5583, 0.8368, 0.6953], ["Hf", 0.1767, 0.1716, 0.7284], ["O", 0.1603, 0.5107, 0.9174], ["O", 0.0437, 0.0121, 0.7576], ["N", 0.3547, 0.6995, 0.9592], ["O", 0.76, 0.2918, 0.7409], ["Hf", 0.9566, 0.2917, 0.6784], ["O", 0.4154, 0.7978, 0.8588], ["O", 0.9405, 0.7659, 0.7967], ["Si", 0.5287, 0.8001, 0.8862], ["O", 0.3145, 0.5803, 0.7112], ["O", 0.8454, 0.7446, 0.8527], ["O", 0.3606, 0.0212, 0.858]]}, "definitions": "The barrier for holes is the channel's valence edge less the insulator's, and that for electrons is the insulator's conduction edge less the channel's. By our own rule, the glass's valence edge passes over one filled level for every 20 anions, which in oxides usually puts it 0.2 to 0.7 eV under the highest, and with nitrogen can put it further. Its conduction edge passes over up to as many empty levels that are spread over fewer than ten atoms.", "run_times": ["r²SCAN and HSE06 on the channel's crystal (8 atoms): 8 s on 16 vCPUs (Intel Xeon).", "melt, quench and vibrations of the glass with PET-MAD, 6 runs (110 atoms): 2,284 to 2,902 s each on 4 vCPUs (AMD EPYC).", "r²SCAN relaxation of the glass in the DFT code, 6 runs (110 atoms): 137 to 365 s each on 16 vCPUs (AMD EPYC, Intel Xeon).", "levels of the glass in the DFT code, once with HSE06 and twice with dielectric-dependent PBE0, 6 runs (110 atoms): 372 to 637 s each on 16 vCPUs (AMD EPYC, Intel Xeon).", "melt and quench of the insulator on the channel with PET-MAD, 10 runs (281 atoms): 1,074 to 1,912 s each on 16 vCPUs (AMD EPYC, Intel Xeon).", "r²SCAN relaxation of the stack in the DFT code, 10 runs (377 atoms): 269 to 599 s each on 16 vCPUs (AMD EPYC, Intel Xeon)."]}